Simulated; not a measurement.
{"formula": "Be3Mn4Si3O12S", "space_group": "P-43n", "property": "relaxed structure and ground state", "method": {"name": "HSEsol", "program": "dft", "in_general": "The crystal is relaxed with density functional theory in a plane-wave PAW code, using HSEsol, a hybrid of PBEsol with a quarter of exact exchange at short range, with spin. DFT starts from a learned potential's guess (PET-MAD or PET-OMat) where that lies near the starting structure, and from the starting structure too where the guess goes far. A few collinear magnetic orders are tried wherever a moment survives, and the relaxation keeps the starting symmetry unless such an order lowers it. All this is at 0 K, for perfectly ordered crystals, without zero-point energy, spin–orbit coupling, a Hubbard U or long-range dispersion forces. Here r²SCAN relaxes each crystal first and searches its magnetic orders. HSEsol then relaxes it again on a coarser k-mesh, and its energy is corrected to the usual mesh by the change that r²SCAN shows between the two. In HSE06, where we tested it, that leaves an error of about 2 meV per atom in an insulator, and up to 20 in a metal. Where both functionals give a crystal no moments and a gap of over 0.15 eV, and r²SCAN shows that the coarser mesh displaces its structure, that is corrected in the same way.", "caveats": ["HSEsol keeps HSE06's screening length, which HSE06's authors chose partly by its agreement with 13 solids' measured band gaps, and this crystal may have been among them."]}, "values": {"volume_Å3_per_atom": 12.08, "density_g_per_cm3": 3.32, "formation_energy_eV_per_atom": -2.622, "band_gap_eV": 4.62, "least_direct_gap_eV": 4.65, "magnetic_order": "antiferromagnetic", "net_spin_moment_μB_per_formula_unit": 0.0, "largest_atomic_spin_moment_μB": 4.07}, "structure": {"cell": {"a": 8.221}, "sites": [["Be", "6c", 0.25, 0.5, 0], ["Mn", "8e", 0.1698, 0.1698, 0.1698], ["Si", "6d", 0.25, 0, 0.5], ["O", "24i", 0.0849, 0.3593, 0.6408], ["S", "2a", 0, 0, 0]], "relaxed_in": "HSEsol", "starting_structure": "a calculated one from the Materials Project", "before_relaxation": {"space_group": "P-43n", "cell": {"a": 8.387}, "sites": [["Be", "6c", 0.25, 0.5, 0], ["Mn", "8e", 0.1713, 0.1713, 0.1713], ["Si", "6d", 0.25, 0, 0.5], ["O", "24i", 0.0818, 0.3583, 0.6416], ["S", "2a", 0, 0, 0]]}}, "notes_on_the_results": {"notes": ["Relaxed Be₃Mn₄Si₃O₁₂S: space group P-43n, 46 atoms in the primitive cell, 12.08 Å³ per atom, 3.32 g/cm³", "Neighbours: Be has 4 O at 1.62 Å [BeO₄ tetrahedron]. Mn has 3 O at 2.05 Å and 1 S at 2.42 Å [MnO₃S tetrahedron, angles 103 to 116°]. Si has 4 O at 1.62 Å [SiO₄ tetrahedron]. O has 1 Si at 1.62 Å, 1 Be at 1.62 Å and 1 Mn at 2.05 Å. S has 4 Mn at 2.42 Å. The shortest Be–Si distance is 2.91 Å, Be–Mn 3.12 Å, Mn–Si 3.12 Å and Mn–Mn 3.95 Å.", "Formation energy: −2.622 eV per atom, from hcp Be (space group P6_3/mmc), antiferromagnetic δ-Mn (space group Im-3m, not its usual form), Si (space group Fd-3m), O₂ molecules and orthorhombic S₈ (space group Fddd).", "Magnetism: antiferromagnetic, with no net moment. Spins are opposed in 2/3 of the Mn–Mn pairs at 3.95 Å and in 2/3 at 4.51 Å. The spins form alternating (100) layers, 1.3 to 2.8 Å apart. The moments within atomic spheres, whose radii are about 0.4 of each atom's shortest bond and so grow with it, are Mn ±4.07, O ±0.03 μB. r²SCAN searched the magnetic orders from 14 collinear starts, and its best with opposed spins was then relaxed in HSEsol, as were parallel spins. In HSEsol it lies 25 meV per Mn below them. In r²SCAN itself, the best order with opposed spins lies 34 meV per Mn below parallel spins.", "r²SCAN had relaxed the crystal to 12.24 Å³ per atom.", "Band gap (HSEsol): 4.62 eV, indirect, from M to Γ. The least direct gap is 4.65 eV, at Γ. On this structure r²SCAN's gap is 3.42 eV, and its least direct gap is 3.46 eV."]}, "run_times": {"this_calculation": ["The learned potential PET-OMat, first guess at the structure, which DFT may not use (46 atoms): 10 s on 4 vCPUs (Intel Xeon).", "r²SCAN single point, 4 runs (46 atoms, spin-polarised): from 15 s (2×2×2 k-mesh) to 33 s (3×3×3 k-mesh) on 4 vCPUs (AMD EPYC), summing to 86 s.", "r²SCAN single point, 17 runs (46 atoms, spin-polarised): from 7 s (3×3×3 k-mesh, light settings) to 79 s (5×5×5 k-mesh) on 16 vCPUs, summing to 9.1 min.", "r²SCAN relaxation, 3 runs (46 atoms, 3×3×3 k-mesh, spin-polarised, 5 steps): 26 to 52 s each on 16 vCPUs, summing to 1.8 min.", "HSEsol single point, 4 runs (46 atoms, 2×2×2 k-mesh, spin-polarised): 4.2 to 9.6 min each on 16 vCPUs, summing to 23 min.", "PBEsol+U single point, 2 runs (46 atoms, 4 k-points, spin-polarised): 9 to 11 s each on 4 vCPUs (AMD EPYC).", "HSEsol relaxation, 2 runs (46 atoms, 2×2×2 k-mesh, spin-polarised, 4 steps): 6.8 to 19 min each on 16 vCPUs.", "r²SCAN single point with band energies, 2 runs (46 atoms, 5×5×5 k-mesh, spin-polarised): 1.9 min (bands at 26 k-points) and 2.5 min (bands at 71 k-points) on 16 vCPUs.", "HSEsol single point with band energies (46 atoms, 3×3×3 k-mesh, bands at 1 k-point, spin-polarised): 3.6 min on 32 vCPUs (AMD EPYC).", "Together these used 19 vCPU-hours."]}}